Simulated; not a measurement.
{"formula": "Sc4AuSnC2", "space_group": "P-6m2", "property": "relaxed structure and formation energy", "method": {"name": "r²SCAN", "program": "dft", "known_error": "On alloys and other crystals with few anions or none in our tests, it missed measured formation enthalpies by 0.05 eV per atom and volumes by 1.5% on average. Its competing phases and elements may have used any of our builds. Put on one zero, their energies agreed within 0.13 meV per atom in nine of ten, but about one magnetic run in fifty ended in another state."}, "notes": ["A learned potential took the relaxation's first steps, and DFT finished it. No distortion of lower symmetry was looked for, except any that an order of spins or orbitals brings, so the crystal may be unstable against one.", "The values with spin–orbit coupling rest on a further run, with no atom moved and the spins started along c. All the others leave it out.", "The hull is built from a list of measured and predicted phases of these elements, in the same method. Most of those were relaxed by a learned potential and then loosely by DFT, which in a few left the potential's cell as it was.", "In our tests the cohesive energies of 22 transition metals missed by 0.4 eV per atom on average, and a compound carries its elements' errors in proportion.", "The states at the Fermi level are averaged over about 0.1 eV.", "A label such as Sc1 counts that element's sites, in the structure's order.", "Our list of phases has no other structure of this formula, so none was compared.", "r²SCAN puts grey tin, the reference for Sn, about 0.1 eV per atom too far below white tin, the metal (against the real difference in Mehl et al., arXiv:2010.07168). So a metal's formation energy can be about 0.1 eV too high for each Sn atom, as our fit to measured intermetallics also finds, with a wide scatter. That changes its energy above the hull only where elemental Sn is a competing phase."], "caution": "Some of these results are doubtful; see the notes after them.", "values": {"formation_energy_eV_per_atom": -0.748, "energy_above_hull_meV_per_atom": 58, "cohesive_energy_eV_per_atom": 5.5, "band_gap_eV": 0.0, "states_at_fermi_level_per_eV_per_atom": 0.33, "unenhanced_sommerfeld_coefficient_mJ_per_K2_per_mol_of_atoms": 0.77, "density_g_per_cm3": 6.16, "volume_Å3_per_atom": 17.51, "magnetic_order": "ferromagnetic", "kind_of_order_is_decided_in_this_method": false, "net_moment_μB_per_formula_unit": 0.7, "formation_energy_with_spin_orbit_eV_per_atom": -0.749, "band_gap_with_spin_orbit_eV": 0.0, "states_at_fermi_level_with_spin_orbit_per_eV_per_atom": 0.34, "dimensions_of_bonding": 3, "is_polar": false, "nearest_neighbours_Å": {"Sc–C": 2.29, "Sc–Au": 2.91, "Sc–Sn": 3.16}, "neighbours": {"Sc1": "3 C at 2.29 Å, 9 Sc (3 at 3.11 and 6 at 3.39 Å) and 3 Sn at 3.16 Å", "Sc2": "3 C at 2.30 Å, 3 Au at 2.91 Å and 9 Sc (3 at 3.11 and 6 at 3.39 Å)", "Au": "6 Sc at 2.91 Å and 6 Au at 3.39 Å", "Sn": "6 Sc at 3.16 Å and 6 Sn at 3.39 Å [anticuboctahedron]", "C": "6 Sc (3 at 2.29 and 3 at 2.30 Å) [CSc₆ octahedron, angles 85 to 95°]"}, "lowest_mixture_of_other_formulas": [{"formula": "Sc3SnC", "space_group": "Pm-3m", "share_of_atoms": 0.625, "formation_energy_eV_per_atom": -0.898, "structure_is_from": "the Materials Project"}, {"formula": "ScAu2", "space_group": "I4/mmm", "share_of_atoms": 0.188, "formation_energy_eV_per_atom": -0.874, "structure_is_from": "the Materials Project"}, {"formula": "Sc3C4", "space_group": "P4/mnc", "share_of_atoms": 0.146, "formation_energy_eV_per_atom": -0.554, "structure_is_from": "the Materials Project"}, {"formula": "C", "share_of_atoms": 0.042}], "energy_above_that_mixture_meV_per_atom": 58}, "structure": {"cell": {"a": 3.386, "c": 14.103}, "sites": [["Sc", "2g", 0, 0, 0.3239], ["Sc", "2h", "1/3", "2/3", 0.1526], ["Au", "1a", 0, 0, 0], ["Sn", "1d", "1/3", "2/3", 0.5], ["C", "2i", "2/3", "1/3", 0.2387]], "relaxed_in": "r²SCAN", "before_relaxation": {"source": "a calculated one from the Open Quantum Materials Database", "space_group": "P-6m2", "cell": {"a": 3.393, "c": 14.156}, "sites": [["Sc", "2g", 0, 0, 0.3237], ["Sc", "2h", "1/3", "2/3", 0.1535], ["Au", "1a", 0, 0, 0], ["Sn", "1d", "1/3", "2/3", 0.5], ["C", "2i", "2/3", "1/3", 0.2379]]}}, "notes_on_the_results": {"notes": ["Through its 3 C, each Sc shares edges with 3 Sc, and corners with 9 Sc (Sc–C–Sc 95 to 180°). That count leaves out Au and Sn.", "The formation energy is relative to hcp Sc (ferromagnetic in r²SCAN, unlike the real metal; the moments lower that metal by about 40 meV per Sc atom), fcc Au, grey Sn and graphite.", "The magnetic order is undecided, since a rougher run with opposed spins, which are slight within the atomic spheres, ended near or below parallel spins and wasn't followed up. DFT often gives a metal weak moments that the real one lacks, so this one's may not be real."]}, "run_times": {"relaxation_and_ground_state": ["The learned potential PET-MAD, first guess at the structure, which DFT may not use (8 atoms): 13 s on 4 vCPUs (Intel Xeon).", "r²SCAN single point, 8 runs (8 atoms): from 11 s (432 k-points, light settings) to 39 s (900 k-points, spin-polarised) on 4 vCPUs (AMD EPYC), summing to 2.5 min.", "r²SCAN single point, 3 runs (16 atoms, spin-polarised, light settings): from 16 s to 45 s (both of those: 288 k-points) on 16 vCPUs, summing to 97 s.", "r²SCAN relaxation (8 atoms, 363 k-points, spin-polarised, 5 steps): 8 s on 16 vCPUs (AMD EPYC).", "r²SCAN relaxation (8 atoms, 363 k-points, 5 steps): 16 s on 4 vCPUs (AMD EPYC).", "r²SCAN single point with band energies (8 atoms, 900 k-points, bands at 144 k-points, spin-polarised): 41 s on 16 vCPUs (Intel Xeon).", "r²SCAN single point with density of states (8 atoms, 162 k-points, 1,296-point k-mesh for the density of states, spin-polarised): 25 s on 4 vCPUs (AMD EPYC).", "r²SCAN+SOC single point with density of states (8 atoms, 162 k-points, 1,296-point k-mesh for the density of states): 25 s on 16 vCPUs (AMD EPYC).", "Together these used 59 vCPU-minutes."]}}